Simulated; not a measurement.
{"formula": "Y6GeP2Se3", "space_group": "C2/m", "property": "optical response and colour of a metal", "method": {"name": "r²SCAN", "program": "dft", "known_error": "In our tests on 21 metals, its reflectance near 633 nm missed the measured one by 4 percentage points in the median, but by 19 to 28 in copper, TiN and AuAl₂, and in an earlier test by 38 in VN."}, "notes": ["The spectrum is that of independent particles, without local fields or spin–orbit coupling. The free electrons' damping isn't calculated, but taken as 0.1 eV. The transitions between bands are smeared by 0.1 eV, and their lifetimes, which would smooth peaks and dips, are left out.", "A reflectance is a flat surface's at normal incidence, and the colour is that of its mirror reflection in daylight. They and ε are means over polarisations. The film is free-standing and has that mean ε, and the sunlight is AM1.5G. The sphere is far smaller than the wavelength, and a value for a range is a mean over photon energy.", "The lowest plasmon is taken as the first energy at which ε₁ rises through zero with an ε₂ under 2, or under 5 if that zero is sharp. The strongest peak of energy loss can lie far higher. Over 8 eV ε₁ often grazes zero, so the plasmon can be many eV wide, and another zero could have counted. Its energy hasn't been tested against measurement."], "values": {"unscreened_plasma_energy_of_free_electrons_eV": 4.08, "least_unscreened_plasma_energy_over_polarisations_eV": 3.71, "polarisation_of_plasmon_and_onset": "in the direction in which the crystal conducts best", "lowest_plasmon_eV": 16.48, "interband_onset_eV": null, "reflectance_percent": {"450 nm": 26, "550 nm": 27, "633 nm": 28, "650 nm": 28}, "permittivity_at_633_nm": {"ε1": 5.0, "ε2": 6.4}, "interband_ε2": {"0.5 eV": 3.7, "0.75 eV": 1.2, "1 eV": 1.5, "1.25 eV": 2.5, "1.5 eV": 3.3, "2 eV": 6.0, "3 eV": 6.5, "5 eV": 7.3}, "colour_CIELAB": {"L*": 59, "a*": 1, "b*": 0, "C*": 1}, "sunlight_absorbed_by_an_opaque_piece_percent": 63, "daylight_through_a_10_nm_film_percent": 55, "width_of_hyperbolic_range_eV": 0.0, "absorption_of_a_small_sphere_in_water_um2_per_um3": {"400 to 700 nm": 13, "700 to 1350 nm": 15}, "mean_interband_ε2_from_800_to_2500_nm": 2.1}, "structure": {"cell": {"a": 17.815, "b": 4.061, "c": 8.188, "beta": 103.89}, "sites": [["Y", "4i", 0.1633, 0, 0.095], ["Y", "4i", 0.1714, 0, 0.5722], ["Y", "4i", 0.496, 0, 0.7573], ["Ge", "2a", 0, 0, 0], ["P", "4i", 0.3325, 0, 0.6651], ["Se", "2c", 0, 0, 0.5], ["Se", "4i", 0.3327, 0, 0.1676]], "relaxed_in": "r²SCAN", "starting_structure": "a calculated one from the Alexandria database"}, "ground_state": {"method": "r²SCAN", "program": "dft", "energy_above_hull_meV_per_atom": 1, "magnetic_order": "none"}, "notes_on_the_results": {"notes": ["The free electrons' plasma energy is 4.08 eV (4.3 along b, 4.2 at 47° from a and 3.7 at 34° from c). The plasmon is given for light polarised in the direction in which the crystal conducts best. That polarisation's ε₁ first rises through zero at 1.37 eV, but with an ε₂ of 3.5 that is too damped to count as a plasmon. With such a loss a zero counts only if its width is under a fifth of its energy, and this one's width is 0.38 eV. The lowest zero that is sharp, or has little loss, is the plasmon at 16.48 eV.", "Up to 8 eV, the mean ε₂ of the transitions between bands has a local peak of 8.7 at 5.6 eV. For light polarised in the direction in which the crystal conducts best, the ε₂ of the transitions between bands is already over 1 at 0.3 eV, the lowest energy that is looked at, so no onset is given. But it falls under 1 higher up. Counting only energies below 5 eV, it stays there longest from 0.42 eV, and that stretch ends at 0.82 eV. A clear window, in which it stays under 1 just above the plasmon, is looked for only where the plasmon lies under 5 eV.", "At 633 nm, depending on the polarisation, the reflectance runs from 27 to 30%, a contrast of 3 points.", "Between 0.5 and 5 eV, a small sphere of it in water absorbs with its most prominent peak at 1.15 eV, where its cross-section for each volume is 32 μm² per μm³ and ε is −3.5 + 2.2i for the polarisation that absorbs most. The sphere's plasmon needs ε₁ near −3.5 and a small ε₂.", "From 6.26 eV to 7.14 eV, ε₁ is negative for one polarisation and positive for another, and that is the widest of several such stretches. But to count as hyperbolic it has to be larger in size than ε₂ in both, and no such range is 0.05 eV wide. Within that stretch it comes nearest at 6.70 eV, where ε is −0.87 + 7.5i at 46° from a and 0.83 + 7.2i at 32° from c."]}, "run_times": {"this_property": ["r²SCAN single point with independent-particle optics (12 atoms, 240 k-points, 120-point k-mesh for the optics, 181 bands, k·p interpolation between the k-points): 56 s on 16 vCPUs (AMD EPYC)."]}}